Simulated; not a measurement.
{"formula": "AgMn3O8", "space_group": "C2/m", "property": "band gap", "method": {"name": "HSE06, without phonons or spin–orbit coupling", "program": "dft", "known_error": "In our tests on 44 magnetic insulators of 3d metals, HSE06 missed the measured gap, mostly an edge of absorption, by 0.7 eV on average, and was usually too wide."}, "notes": ["The least direct gap is taken within one spin.", "HSE06's band edges were sought on its k-mesh, at points where the ground state's bands lie at or near their edges, and where its own levels pointed to a narrower gap. So a place that symmetry doesn't fix is usually taken from those bands, and is only rough.", "HSE06 can hold up moments and open a false gap in a compound that is really a metal, as many with one d electron or a mixed valence are.", "Coordinates of k are in the reciprocal axes of the conventional cell.", "The remaining notes are on the crystal's structure and ground state.", "r²SCAN+U can choose the wrong magnetic order, or give one to a crystal that really has none."], "caution": "The crystal's structure or ground state is in some doubt; see the notes after the results.", "values": {"band_gap_eV": 0.9, "gap_type": "indirect", "valence_top_at": "near k = (0.3, 0, −0.26)", "conduction_bottom_at": "near k = (0, 0.67, 0)", "least_direct_gap_eV": 1.14, "least_direct_gap_at": "near k = (0.81, 0, −0.08)", "sizes_of_the_largest_moments_within_atomic_spheres_μB": {"Mn": 2.8, "Ag": 0.44}}, "structure": {"cell": {"a": 8.058, "b": 5.51, "c": 6.746, "beta": 91.73}, "sites": [["Ag", "2a", 0, 0, 0], ["Mn", "2c", 0, 0, 0.5], ["Mn", "4i", 0.36, 0, 0.2759], ["O", "4i", 0.2314, 0, 0.4681], ["O", "4i", 0.2563, 0, 0.0643], ["O", "8j", 0.0254, 0.2405, 0.7065]], "relaxed_in": "r²SCAN+U (U = 1.7 eV on Mn)", "starting_structure": "a guess, made by putting other elements into another crystal's structure, and relaxing or resizing it with learned potentials"}, "ground_state": {"method": "r²SCAN+U", "program": "dft", "energy_above_hull_meV_per_atom": 238, "band_gap_eV": 0.0, "magnetic_order": "ferrimagnetic", "kind_of_order_is_decided_in_this_method": false}, "notes_on_the_results": {"notes": ["Both edges belong to the majority spin.", "The structure was relaxed as a metal's, since r²SCAN+U leaves it no gap.", "The remaining notes are on the crystal's structure and ground state.", "The magnetic order is undecided, since the lowest states are too close to rank with confidence.", "The gap depends on the order: in r²SCAN+U and on the same k-points, another state, with opposed spins and no net moment, has a gap of 0.21 eV.", "The crystal comes out as a metal with its U, which suits insulators: a U favours moments, and an order of charges or orbitals that would open a gap can be missed."]}, "run_times": {"this_property": ["HSE06 single point with band energies (12 atoms, 108 k-points, bands at 11 k-points, spin-polarised): 71 s on 16 vCPUs (AMD EPYC).", "PBEsol+U single point, 7 runs (12 atoms, 18 k-points, spin-polarised): 7 to 9 s each on 4 vCPUs (AMD EPYC), summing to 56 s.", "PBEsol+U search for the lowest filling of the orbitals (12 atoms, 18 k-points, spin-polarised, light settings): 6 s on 4 vCPUs (AMD EPYC).", "HSE06 single point with band energies, 2 runs (12 atoms, 108 k-points, spin-polarised): 48 s (bands at 11 k-points) and 48 s (bands at 9 k-points) on 16 vCPUs (AMD EPYC).", "Together these used 49 vCPU-minutes."]}}